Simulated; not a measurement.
{"material": "NiAl on β-Ga₂O₃(001)", "family": "contacts to zinc oxide and gallium oxide", "design": {"semiconductor": "beta-Ga2O3", "face": "(001)", "contact": "NiAl"}, "name": "NiAl on β-Ga₂O₃(001)", "semiconductor": "beta-Ga2O3", "semiconductor_face": "(001)", "contact": "NiAl", "contact_structure": "CsCl type", "contact_space_group": "Pm-3m", "spin": "none, so any magnetic order is left out", "terminating_element": null, "segregated_element": null, "method": "Periodic cells of alternating semiconductor and contact, each with two interfaces and its own orientation of the contact, which takes the strain. The learned potential PET-MAD chose each cell's endings and arrangement. The DFT code then relaxed all but the semiconductor's middle in r²SCAN (PAW, 480 eV). A barrier joins r²SCAN's Fermi level to the bulk's HSE06 band edges through the electrostatic potential in that middle. It and the interface energy are means of the cell's two interfaces. The interface energy is against the bulk semiconductor and the strained contact, whose strain energy is the learned potential's, at the chemical potentials given, which are in the middle of any range that is left free, and against the pure element for any added atoms. That with no reservoir has each cell at the potentials that favour it least, of those that the two crystals allow. A relaxation has settled once its forces are under 0.12 eV/Å and the next step promises under 0.03 eV, or once they are under 0.35 eV/Å and two steps have gained under 0.03 eV.", "check_against_measurements": {"summary": "This method failed its comparison with measurements on such contacts. Against published electron barriers of 28 contacts on ZnO and β-Ga₂O₃, it was 0.57 eV off (root mean square), and 0.28 eV too low on average. The difference between two contacts was 0.75 eV off, which is worse than the 0.25 eV of predicting none, as it makes barriers vary with the metal far more than measured ones do. Compounds and interface energies are unchecked. That comparison came before the search was made to favour stoichiometric faces, and a rerun of most of its cases was still worse than predicting none. The calculated gaps of ZnO and β-Ga₂O₃ are only 2.50 and 4.19 eV, against a measured 3.35 (as quoted in Allen's thesis, University of Canterbury, 2008) and 4.88 (as quoted by Mock et al., Physical Review B 96, 245205, 2017), so hole barriers are probably too low. So these values are this method's, and aren't known to be a real contact's.", "properties": {}}, "notes": ["every interface is clean and at 0 K; the search lets the outer 3 to 4 Å of each crystal mix, which for a reactive metal can take up most or all of the contact, as that may be only 11 Å thick", "the search is short and can miss the lowest arrangement, and the barriers have no image lowering or band bending", "the k-mesh is shifted to leave out the zone's centre, so states at a band's very edge aren't sampled; a negative barrier means that the Fermi level lies in the band, and its size is rough", "in choosing the cells, any more or less O than a stoichiometric face has was priced at whichever end of the semiconductor's range of chemical potentials favours it least"], "caution": "Some of these results are doubtful; see the notes after them.", "electron_barrier_eV": 0.06, "hole_barrier_eV": 4.13, "hse06_band_gap_eV": 4.19, "interface_energy_J_per_m2": -1.26, "interface_energy_with_no_reservoir_J_per_m2": 1.13, "values_are": "means over the cells", "cells_without_a_result": 0, "barrier_standard_error_eV": 0.16, "barrier_standard_error_is": "from the 0.27 eV by which such a contact's cells usually scatter", "chemical_potentials_against_the_elements_eV": {"Ga": -2.61, "O": -1.74, "Ni": -0.68, "Al": -0.68}, "cells": [{"contact_face": "(100)", "contact_strains_percent": [3.0, -2.1], "area_angstrom2": 74.5, "formula": "Al45Ga64Ni36O108", "electron_barrier_eV": 0.17, "hole_barrier_eV": 4.01, "interface_energy_J_per_m2": -1.73, "k_mesh": [4, 2, 1], "largest_force_eV_per_angstrom": 0.098, "relaxation_settled": true, "thickest_mixed_layer_angstrom": 0.5, "contact_atoms": 81, "contact_atoms_over_3.6_angstrom_from_the_semiconductors": 46, "structure_from_the_learned_potential": {"lattice_angstrom": [[-1.519, 6.128, 0.0], [-12.153, 0.0, 0.0], [4.708, 1.464, 37.331]], "species": ["Al", "Al", "Al", "Al", "Al", "Al", "Al", "Al", "Al", "Ni", "Ni", "Ni", "Ni", "Ni", "Ni", "Ni", "Ni", "Ni", "Al", "Al", "Al", "Al", "Al", "Al", "Al", "O", "O", "Al", "Al", "O", "O", "O", "O", "O", "O", "O", "O", "Ga", "O", "Ga", "Ga", "Ga", "O", "O", "O", "Ga", "Ga", "Ga", "Ga", "O", "O", "O", "O", "O", "O", "O", "O", "Ga", "Ga", "Ga", "Ga", "O", "O", "O", "O", "Ga", "Ga", "Ga", "Ga", "O", "O", "O", "O", "O", "O", "O", "O", "Ga", "Ga", "Ga", "Ga", "O", "O", "O", "O", "Ga", "Ga", "Ga", "Ga", "O", "O", "O", "O", "O", "O", "O", "O", "Ga", "Ga", "Ga", "Ga", "O", "O", "O", "O", "Ga", "Ga", "Ga", "Ga", "O", "O", "O", "O", "O", "O", "O", "O", "Ga", "Ga", "Ga", "Ga", "O", "O", "O", "O", "Ga", "Ga", "Ga", "Ga", "O", "O", "O", "O", "O", "O", "O", "O", "Ga", "Ga", "Ga", "Ga", "O", "O", "O", "O", "Ga", "Ga", "Ga", "Ga", "O", "O", "O", "O", "O", "O", "O", "O", "Ga", "Ga", "Ga", "Ga", "O", "O", "O", "O", "Ga", "Ga", "Ga", "Ga", "O", "O", "O", "O", "O", "O", "O", "O", "Ga", "Ga", "Ga", "Ga", "O", "Ga", "O", "O", "Ga", "Ga", "O", "Ga", "O", "O", "O", "O", "O", "O", "O", "O", "Al", "Al", "Al", "O", "O", "Al", "Al", "Al", "Al", "Al", "Al", "Ni", "Ni", "Ni", "Ni", "Ni", "Ni", "Ni", "Ni", "Ni", "Al", "Al", "Al", "Al", "Al", "Al", "Al", "Al", "Al", "Ni", "Ni", "Ni", "Ni", "Ni", "Ni", "Ni", "Ni", "Ni", "Al", "Al", "Al", "Al", "Al", "Al", "Al", "Al", "Al", "Ni", "Ni", "Ni", "Ni", "Ni", "Ni", "Ni", "Ni", "Ni"], "cartesian_positions_angstrom": [[-1.002, 3.163, -15.852], [-10.345, 2.454, -15.844], [-6.668, 4.35, -15.771], [-12.577, 5.918, -15.83], [-1.688, 0.4, -15.79], [-7.382, 1.592, -15.759], [-3.858, 3.775, -15.744], [-4.481, 0.936, -15.713], [-9.547, 5.094, -15.738], [-5.64, 2.621, -14.534], [-2.646, 2.148, -14.504], [-11.456, 4.334, -14.514], [-8.484, 3.308, -14.463], [-2.175, 4.94, -14.328], [-9.278, 0.78, -14.356], [-4.933, 5.369, -14.266], [-7.701, 5.866, -14.255], [-12.126, 1.371, -14.123], [-12.95, 3.274, -13.154], [-10.31, 2.597, -13.154], [-7.606, 1.302, -12.793], [-12.357, 5.971, -12.733], [-1.75, 0.529, -12.65], [-3.299, 3.653, -12.633], [-6.116, 4.026, -12.594], [-6.018, 2.131, -12.557], [-3.221, 1.772, -12.55], [-4.735, 0.798, -12.484], [-8.934, 4.858, -12.327], [-10.278, 3.776, -11.769], [-1.708, 3.764, -11.7], [-4.626, 4.029, -11.541], [-7.55, 4.051, -11.537], [-7.724, 0.218, -11.22], [-10.694, 0.011, -10.921], [-1.569, 0.225, -10.871], [-4.642, 0.25, -10.763], [-10.608, 3.24, -10.037], [-12.128, 2.272, -9.998], [-1.526, 3.226, -9.957], [-7.624, 3.262, -9.883], [-4.587, 3.273, -9.871], [-9.104, 2.209, -9.908], [-6.113, 2.292, -9.766], [-3.07, 2.299, -9.723], [-9.163, 0.332, -9.717], [-12.181, 0.362, -9.662], [-3.05, 0.397, -9.604], [-6.016, 0.434, -9.433], [-10.592, 4.69, -8.932], [-1.53, 4.685, -8.858], [-7.627, 4.714, -8.79], [-4.588, 4.735, -8.781], [-7.601, 0.598, -8.22], [-10.636, 0.581, -8.228], [-1.499, 0.617, -8.181], [-4.565, 0.618, -8.087], [-12.167, 4.88, -7.415], [-3.035, 4.903, -7.381], [-9.12, 4.868, -7.394], [-6.07, 4.893, -7.33], [-12.145, 2.94, -7.238], [-9.117, 2.926, -7.214], [-6.083, 2.958, -7.131], [-3.035, 2.974, -7.115], [-10.637, 1.912, -6.856], [-7.601, 1.924, -6.828], [-1.515, 1.946, -6.826], [-4.55, 1.971, -6.774], [-1.507, 5.235, -6.271], [-10.642, 5.209, -6.295], [-7.616, 5.239, -6.255], [-4.545, 5.257, -6.246], [-10.634, 1.497, -5.08], [-7.601, 1.48, -5.066], [-4.56, 1.477, -5.036], [-1.513, 1.496, -5.065], [-1.519, 4.751, -4.484], [-10.634, 4.751, -4.484], [-7.596, 4.751, -4.484], [-4.557, 4.751, -4.484], [-12.153, 3.757, -4.196], [-9.115, 3.757, -4.196], [-6.076, 3.757, -4.196], [-3.038, 3.757, -4.196], [-12.153, 1.848, -3.866], [-9.115, 1.848, -3.866], [-6.076, 1.848, -3.866], [-3.038, 1.848, -3.866], [-1.519, 6.085, -3.178], [-10.634, 6.085, -3.178], [-7.596, 6.085, -3.178], [-4.557, 6.085, -3.178], [-10.634, 2.013, -2.462], [-7.596, 2.013, -2.462], [-4.557, 2.013, -2.462], [-1.519, 2.013, -2.462], [-10.634, 0.123, -1.775], [-7.596, 0.123, -1.775], [-4.557, 0.123, -1.775], [-1.519, 0.123, -1.775], [-12.153, 4.341, -1.445], [-9.115, 4.341, -1.445], [-6.076, 4.341, -1.445], [-3.038, 4.341, -1.445], [-10.634, 3.348, -1.156], [-7.596, 3.348, -1.156], [-4.557, 3.348, -1.156], [-1.519, 3.348, -1.156], [-12.153, 0.476, -0.616], [-9.115, 0.476, -0.616], [-6.076, 0.476, -0.616], [-3.038, 0.476, -0.616], [-10.634, 2.88, 0.616], [-7.596, 2.88, 0.616], [-4.557, 2.88, 0.616], [-1.519, 2.88, 0.616], [-12.153, 0.008, 1.156], [-9.115, 0.008, 1.156], [-6.076, 0.008, 1.156], [-3.038, 0.008, 1.156], [-12.153, 5.143, 1.445], [-9.115, 5.143, 1.445], [-6.076, 5.143, 1.445], [-3.038, 5.143, 1.445], [-12.153, 3.233, 1.775], [-9.115, 3.233, 1.775], [-6.076, 3.233, 1.775], [-3.038, 3.233, 1.775], [-12.153, 1.343, 2.462], [-9.115, 1.343, 2.462], [-6.076, 1.343, 2.462], [-3.038, 1.343, 2.462], [-10.634, 3.399, 3.178], [-7.596, 3.399, 3.178], [-4.557, 3.399, 3.178], [-1.519, 3.399, 3.178], [-10.634, 1.509, 3.866], [-7.596, 1.509, 3.866], [-4.557, 1.509, 3.866], [-1.519, 1.509, 3.866], [-12.153, 5.727, 4.196], [-9.115, 5.727, 4.196], [-6.076, 5.727, 4.196], [-3.038, 5.727, 4.196], [-10.634, 4.734, 4.484], [-7.596, 4.734, 4.484], [-4.557, 4.734, 4.484], [-1.519, 4.734, 4.484], [-12.149, 1.861, 5.074], [-9.116, 1.891, 5.053], [-6.079, 1.873, 5.036], [-3.038, 1.857, 5.07], [-10.648, 4.241, 6.275], [-7.604, 4.278, 6.27], [-4.525, 4.267, 6.262], [-1.524, 4.259, 6.278], [-6.08, 1.391, 6.777], [-9.133, 1.442, 6.806], [-3.026, 1.416, 6.837], [-12.146, 1.418, 6.843], [-7.624, 0.428, 7.158], [-4.559, 0.415, 7.171], [-10.62, 0.408, 7.186], [-1.506, 0.424, 7.218], [-6.048, 4.626, 7.345], [-9.133, 4.627, 7.378], [-12.173, 4.583, 7.409], [-3.024, 4.62, 7.424], [-6.072, 2.767, 8.049], [-3.027, 2.734, 8.2], [-9.126, 2.759, 8.202], [-12.182, 2.731, 8.22], [-4.534, 4.8, 8.808], [-7.69, 4.841, 8.82], [-10.647, 4.753, 8.841], [-1.494, 4.77, 8.875], [-7.54, 2.972, 9.378], [-4.52, 2.968, 9.566], [-1.525, 2.904, 9.663], [-10.685, 2.985, 9.69], [-7.61, 1.141, 9.828], [-9.134, 0.163, 9.811], [-10.662, 1.102, 9.85], [-4.572, 1.074, 9.916], [-6.105, 0.112, 9.997], [-12.157, 0.047, 10.05], [-1.582, 0.965, 10.077], [-4.633, 6.096, 10.105], [-6.141, 3.402, 10.539], [-3.009, 3.256, 10.854], [-12.171, 3.038, 10.948], [-9.254, 3.231, 11.154], [-10.582, 5.668, 11.537], [-13.349, 5.55, 11.739], [-5.011, 5.341, 11.756], [-7.82, 5.746, 11.797], [-9.252, 4.749, 12.273], [-6.048, 3.825, 12.266], [-3.082, 3.046, 12.644], [-4.853, 2.466, 12.656], [-7.314, 2.344, 12.659], [-12.137, 2.637, 12.727], [-9.129, 2.146, 12.77], [-11.806, 5.434, 12.796], [-6.075, 1.024, 13.035], [-2.151, 5.929, 13.183], [-3.294, 0.08, 13.296], [-1.686, 1.632, 14.111], [-10.392, 3.702, 14.188], [-10.863, 1.055, 14.25], [-13.142, 4.168, 14.433], [-8.137, 0.144, 14.495], [-6.621, 5.494, 14.597], [-3.576, 4.68, 14.602], [-4.32, 1.948, 14.62], [-7.377, 2.904, 14.605], [-11.406, 5.293, 15.79], [-8.549, 4.593, 15.799], [-12.01, 2.523, 15.815], [-9.188, 1.902, 15.804], [-5.501, 3.798, 15.858], [-6.28, 1.113, 15.852], [-1.979, 5.93, 15.883], [-2.612, 3.05, 15.96], [-3.269, 0.344, 15.962], [-10.906, 0.844, 17.255], [-1.525, 1.409, 17.367], [-4.444, 2.096, 17.306], [-7.392, 2.894, 17.218], [-10.276, 3.581, 17.244], [-13.048, 4.174, 17.305], [-3.708, 4.805, 17.337], [-6.686, 5.558, 17.321], [-8.104, 0.162, 17.265], [-11.329, 5.24, 18.699], [-1.964, 5.844, 18.742], [-3.341, 0.413, 18.74], [-6.291, 1.172, 18.665], [-9.157, 1.879, 18.666], [-11.956, 2.488, 18.731], [-2.652, 3.106, 18.754], [-5.563, 3.852, 18.684], [-8.502, 4.597, 18.666], [-10.861, 0.784, 20.129], [-1.538, 1.392, 20.168], [-4.486, 2.142, 20.15], [-7.388, 2.912, 20.044], [-10.226, 3.552, 20.148], [-13.029, 4.126, 20.172], [-3.755, 4.816, 20.106], [-6.702, 5.616, 20.085], [-8.084, 0.193, 20.083]]}, "structure_relaxed_in_r2scan": {"lattice_angstrom": [[-1.519, 6.128, 0.0], [-12.153, 0.0, 0.0], [4.74, 1.309, 37.483]], "species": ["Al", "Al", "Al", "Al", "Al", "Al", "Al", "Al", "Al", "Ni", "Ni", "Ni", "Ni", "Ni", "Ni", "Ni", "Ni", "Ni", "Al", "Al", "Al", "Al", "Al", "Al", "Al", "O", "O", "Al", "Al", "O", "O", "O", "O", "O", "O", "O", "O", "Ga", "O", "Ga", "Ga", "Ga", "O", "O", "O", "Ga", "Ga", "Ga", "Ga", "O", "O", "O", "O", "O", "O", "O", "O", "Ga", "Ga", "Ga", "Ga", "O", "O", "O", "O", "Ga", "Ga", "Ga", "Ga", "O", "O", "O", "O", "O", "O", "O", "O", "Ga", "Ga", "Ga", "Ga", "O", "O", "O", "O", "Ga", "Ga", "Ga", "Ga", "O", "O", "O", "O", "O", "O", "O", "O", "Ga", "Ga", "Ga", "Ga", "O", "O", "O", "O", "Ga", "Ga", "Ga", "Ga", "O", "O", "O", "O", "O", "O", "O", "O", "Ga", "Ga", "Ga", "Ga", "O", "O", "O", "O", "Ga", "Ga", "Ga", "Ga", "O", "O", "O", "O", "O", "O", "O", "O", "Ga", "Ga", "Ga", "Ga", "O", "O", "O", "O", "Ga", "Ga", "Ga", "Ga", "O", "O", "O", "O", "O", "O", "O", "O", "Ga", "Ga", "Ga", "Ga", "O", "O", "O", "O", "Ga", "Ga", "Ga", "Ga", "O", "O", "O", "O", "O", "O", "O", "O", "Ga", "Ga", "Ga", "Ga", "O", "Ga", "O", "O", "Ga", "Ga", "O", "Ga", "O", "O", "O", "O", "O", "O", "O", "O", "Al", "Al", "Al", "O", "O", "Al", "Al", "Al", "Al", "Al", "Al", "Ni", "Ni", "Ni", "Ni", "Ni", "Ni", "Ni", "Ni", "Ni", "Al", "Al", "Al", "Al", "Al", "Al", "Al", "Al", "Al", "Ni", "Ni", "Ni", "Ni", "Ni", "Ni", "Ni", "Ni", "Ni", "Al", "Al", "Al", "Al", "Al", "Al", "Al", "Al", "Al", "Ni", "Ni", "Ni", "Ni", "Ni", "Ni", "Ni", "Ni", "Ni"], "cartesian_positions_angstrom": [[-1.0, 3.256, -15.906], [-10.389, 2.594, -15.911], [-6.63, 4.427, -15.918], [-12.64, 6.06, -15.924], [-1.666, 0.501, -15.826], [-7.378, 1.707, -15.961], [-3.824, 3.865, -15.848], [-4.488, 0.981, -15.723], [-9.512, 5.219, -15.628], [-5.615, 2.765, -14.632], [-2.675, 2.235, -14.554], [-11.543, 4.531, -14.558], [-8.375, 3.318, -14.563], [-2.173, 4.994, -14.39], [-9.392, 0.928, -14.469], [-4.85, 5.394, -14.298], [-7.46, 5.644, -14.089], [-12.109, 1.409, -14.104], [-12.945, 3.341, -13.198], [-10.293, 2.791, -13.256], [-7.384, 1.308, -13.38], [-12.284, 6.103, -12.734], [-1.738, 0.592, -12.672], [-3.303, 3.701, -12.681], [-6.126, 4.045, -12.607], [-6.001, 2.173, -12.609], [-3.212, 1.8, -12.555], [-4.734, 0.833, -12.49], [-8.824, 5.015, -12.151], [-10.176, 3.835, -11.781], [-1.712, 3.801, -11.726], [-4.619, 4.036, -11.556], [-7.484, 4.056, -11.467], [-7.588, 0.022, -10.738], [-10.657, 0.034, -10.894], [-1.565, 0.264, -10.86], [-4.617, 0.294, -10.751], [-10.586, 3.271, -10.079], [-12.112, 2.304, -9.953], [-1.52, 3.245, -10.005], [-7.606, 3.221, -9.873], [-4.585, 3.262, -9.907], [-9.114, 2.218, -9.818], [-6.091, 2.279, -9.674], [-3.052, 2.323, -9.681], [-9.15, 0.327, -9.653], [-12.17, 0.378, -9.694], [-3.059, 0.41, -9.614], [-6.097, 0.375, -9.516], [-10.648, 4.649, -8.847], [-1.536, 4.689, -8.852], [-7.605, 4.668, -8.724], [-4.576, 4.723, -8.779], [-7.609, 0.583, -8.102], [-10.645, 0.579, -8.188], [-1.503, 0.611, -8.159], [-4.573, 0.6, -8.083], [-12.166, 4.863, -7.434], [-3.04, 4.897, -7.407], [-9.12, 4.871, -7.377], [-6.08, 4.896, -7.356], [-12.16, 2.931, -7.155], [-9.12, 2.934, -7.106], [-6.082, 2.967, -7.037], [-3.045, 2.972, -7.054], [-10.641, 1.912, -6.853], [-7.596, 1.926, -6.805], [-1.531, 1.934, -6.829], [-4.56, 1.947, -6.796], [-1.512, 5.221, -6.261], [-10.655, 5.205, -6.261], [-7.61, 5.248, -6.223], [-4.547, 5.254, -6.235], [-10.637, 1.502, -5.048], [-7.601, 1.489, -5.021], [-4.557, 1.49, -5.017], [-1.516, 1.5, -5.037], [-1.519, 4.751, -4.484], [-10.634, 4.751, -4.484], [-7.596, 4.751, -4.484], [-4.557, 4.751, -4.484], [-12.153, 3.757, -4.196], [-9.115, 3.757, -4.196], [-6.076, 3.757, -4.196], [-3.038, 3.757, -4.196], [-12.153, 1.848, -3.866], [-9.115, 1.848, -3.866], [-6.076, 1.848, -3.866], [-3.038, 1.848, -3.866], [-1.519, 6.085, -3.178], [-10.634, 6.085, -3.178], [-7.596, 6.085, -3.178], [-4.557, 6.085, -3.178], [-10.634, 2.013, -2.462], [-7.596, 2.013, -2.462], [-4.557, 2.013, -2.462], [-1.519, 2.013, -2.462], [-10.634, 0.123, -1.775], [-7.596, 0.123, -1.775], [-4.557, 0.123, -1.775], [-1.519, 0.123, -1.775], [-12.153, 4.341, -1.445], [-9.115, 4.341, -1.445], [-6.076, 4.341, -1.445], [-3.038, 4.341, -1.445], [-10.634, 3.348, -1.156], [-7.596, 3.348, -1.156], [-4.557, 3.348, -1.156], [-1.519, 3.348, -1.156], [-12.153, 0.476, -0.616], [-9.115, 0.476, -0.616], [-6.076, 0.476, -0.616], [-3.038, 0.476, -0.616], [-10.634, 2.88, 0.616], [-7.596, 2.88, 0.616], [-4.557, 2.88, 0.616], [-1.519, 2.88, 0.616], [-12.153, 0.008, 1.156], [-9.115, 0.008, 1.156], [-6.076, 0.008, 1.156], [-3.038, 0.008, 1.156], [-12.153, 5.143, 1.445], [-9.115, 5.143, 1.445], [-6.076, 5.143, 1.445], [-3.038, 5.143, 1.445], [-12.153, 3.233, 1.775], [-9.115, 3.233, 1.775], [-6.076, 3.233, 1.775], [-3.038, 3.233, 1.775], [-12.153, 1.343, 2.462], [-9.115, 1.343, 2.462], [-6.076, 1.343, 2.462], [-3.038, 1.343, 2.462], [-10.634, 3.399, 3.178], [-7.596, 3.399, 3.178], [-4.557, 3.399, 3.178], [-1.519, 3.399, 3.178], [-10.634, 1.509, 3.866], [-7.596, 1.509, 3.866], [-4.557, 1.509, 3.866], [-1.519, 1.509, 3.866], [-12.153, 5.727, 4.196], [-9.115, 5.727, 4.196], [-6.076, 5.727, 4.196], [-3.038, 5.727, 4.196], [-10.634, 4.734, 4.484], [-7.596, 4.734, 4.484], [-4.557, 4.734, 4.484], [-1.519, 4.734, 4.484], [-12.156, 1.86, 5.04], [-9.119, 1.878, 5.014], [-6.078, 1.863, 5.015], [-3.036, 1.855, 5.04], [-10.661, 4.241, 6.241], [-7.603, 4.269, 6.24], [-4.54, 4.28, 6.252], [-1.533, 4.27, 6.266], [-6.087, 1.417, 6.796], [-9.132, 1.445, 6.792], [-3.036, 1.423, 6.835], [-12.155, 1.435, 6.837], [-7.623, 0.421, 7.062], [-4.561, 0.42, 7.092], [-10.637, 0.418, 7.087], [-1.512, 0.427, 7.146], [-6.073, 4.628, 7.384], [-9.135, 4.63, 7.366], [-12.179, 4.609, 7.414], [-3.036, 4.625, 7.442], [-6.082, 2.775, 8.055], [-3.037, 2.744, 8.17], [-9.128, 2.78, 8.1], [-12.194, 2.749, 8.182], [-4.536, 4.815, 8.793], [-7.642, 4.884, 8.754], [-10.685, 4.808, 8.758], [-1.506, 4.784, 8.87], [-7.64, 3.022, 9.485], [-4.552, 2.953, 9.55], [-1.528, 2.909, 9.686], [-10.678, 3.002, 9.621], [-7.615, 1.132, 9.763], [-9.135, 0.155, 9.858], [-10.659, 1.103, 9.771], [-4.585, 1.055, 9.865], [-6.124, 0.103, 10.03], [-12.147, 0.062, 10.081], [-1.584, 0.962, 10.0], [-4.638, 6.1, 10.124], [-6.131, 3.413, 10.53], [-3.036, 3.238, 10.826], [-12.147, 3.011, 10.912], [-9.128, 3.434, 10.696], [-10.606, 5.573, 11.521], [-13.345, 5.589, 11.767], [-5.016, 5.356, 11.769], [-7.873, 5.742, 11.824], [-9.268, 4.56, 12.139], [-6.012, 3.792, 12.265], [-3.116, 2.993, 12.635], [-4.871, 2.373, 12.606], [-7.347, 2.494, 12.687], [-12.087, 2.631, 12.727], [-9.025, 2.01, 13.292], [-11.77, 5.432, 12.843], [-6.158, 1.02, 13.093], [-2.142, 5.93, 13.241], [-3.255, 0.053, 13.338], [-1.685, 1.703, 14.066], [-10.432, 3.696, 14.118], [-10.892, 0.892, 14.447], [-13.11, 4.168, 14.473], [-8.116, 0.136, 14.572], [-6.555, 5.435, 14.66], [-3.575, 4.548, 14.587], [-4.328, 1.922, 14.682], [-7.226, 2.822, 14.749], [-11.366, 5.208, 15.874], [-8.537, 4.515, 15.824], [-11.996, 2.475, 15.866], [-9.16, 1.849, 15.943], [-5.442, 3.767, 15.976], [-6.227, 1.027, 15.937], [-1.979, 5.866, 15.94], [-2.568, 2.986, 16.014], [-3.231, 0.305, 16.007], [-10.881, 0.778, 17.306], [-1.511, 1.345, 17.449], [-4.397, 2.033, 17.383], [-7.355, 2.849, 17.292], [-10.26, 3.525, 17.326], [-13.021, 4.106, 17.368], [-3.665, 4.761, 17.378], [-6.657, 5.509, 17.38], [-8.058, 0.083, 17.323], [-11.299, 5.176, 18.771], [-1.919, 5.779, 18.807], [-3.317, 0.371, 18.828], [-6.271, 1.128, 18.743], [-9.133, 1.815, 18.739], [-11.915, 2.414, 18.799], [-2.619, 3.055, 18.809], [-5.532, 3.808, 18.766], [-8.476, 4.543, 18.737], [-10.808, 0.739, 20.216], [-1.502, 1.31, 20.268], [-4.472, 2.093, 20.239], [-7.381, 2.882, 20.068], [-10.182, 3.471, 20.253], [-12.959, 4.019, 20.242], [-3.759, 4.784, 20.181], [-6.669, 5.601, 20.187], [-8.058, 0.126, 20.157]]}}, {"contact_face": "(100)", "contact_strains_percent": [4.7, -3.6], "area_angstrom2": 74.5, "formula": "Al43Ga66Ni36O104", "electron_barrier_eV": 0.0, "hole_barrier_eV": 4.18, "interface_energy_J_per_m2": -0.34, "k_mesh": [4, 2, 1], "largest_force_eV_per_angstrom": 0.054, "relaxation_settled": true, "thickest_mixed_layer_angstrom": 1.0, "contact_atoms": 79, "contact_atoms_over_3.6_angstrom_from_the_semiconductors": 45, "structure_from_the_learned_potential": {"lattice_angstrom": [[-1.519, 6.128, 0.0], [-12.153, 0.0, 0.0], [-4.498, 1.651, 37.254]], "species": ["Al", "Al", "Al", "Al", "Al", "Al", "Al", "Al", "Al", "Ni", "Ni", "Ni", "Ni", "Ni", "Ni", "Ni", "Ni", "Ni", "Ga", "Al", "Al", "Al", "Al", "Al", "Al", "Al", "Al", "O", "O", "O", "O", "O", "O", "O", "O", "Ga", "O", "Ga", "Ga", "Ga", "O", "O", "O", "Ga", "Ga", "Ga", "Ga", "O", "O", "O", "O", "O", "O", "O", "O", "Ga", "Ga", "Ga", "Ga", "O", "O", "O", "O", "Ga", "Ga", "Ga", "Ga", "O", "O", "O", "O", "O", "O", "O", "O", "Ga", "Ga", "Ga", "Ga", "O", "O", "O", "O", "Ga", "Ga", "Ga", "Ga", "O", "O", "O", "O", "O", "O", "O", "O", "Ga", "Ga", "Ga", "Ga", "O", "O", "O", "O", "Ga", "Ga", "Ga", "Ga", "O", "O", "O", "O", "O", "O", "O", "O", "Ga", "Ga", "Ga", "Ga", "O", "O", "O", "O", "Ga", "Ga", "Ga", "Ga", "O", "O", "O", "O", "O", "O", "O", "O", "Ga", "Ga", "Ga", "Ga", "O", "O", "O", "O", "Ga", "Ga", "Ga", "Ga", "O", "O", "O", "O", "O", "O", "O", "O", "Ga", "Ga", "Ga", "Ga", "O", "O", "O", "O", "Ga", "Ga", "Ga", "Ga", "O", "O", "O", "O", "O", "O", "O", "O", "Ga", "Ga", "Ga", "Ga", "O", "O", "O", "Ga", "Ga", "Ga", "O", "Ga", "O", "O", "O", "O", "O", "O", "O", "O", "Al", "Al", "Al", "Al", "Al", "Al", "Al", "Al", "Ga", "Ni", "Ni", "Ni", "Ni", "Ni", "Ni", "Ni", "Ni", "Ni", "Al", "Al", "Al", "Al", "Al", "Al", "Al", "Al", "Al", "Ni", "Ni", "Ni", "Ni", "Ni", "Ni", "Ni", "Ni", "Ni", "Al", "Al", "Al", "Al", "Al", "Al", "Al", "Al", "Al", "Ni", "Ni", "Ni", "Ni", "Ni", "Ni", "Ni", "Ni", "Ni"], "cartesian_positions_angstrom": [[-9.15, 0.859, -15.832], [-6.939, 2.898, -15.833], [-4.755, 4.934, -15.811], [-11.037, 2.865, -15.823], [-1.038, 0.841, -15.755], [-8.776, 5.007, -15.787], [-5.076, 0.862, -15.742], [-2.908, 2.898, -15.734], [-12.86, 4.883, -15.719], [-8.981, 2.976, -14.571], [-2.771, 4.982, -14.445], [-6.732, 4.944, -14.409], [-10.823, 4.974, -14.404], [-5.002, 2.843, -14.361], [-0.851, 2.736, -14.352], [-3.041, 1.002, -14.09], [-6.984, 0.738, -14.058], [-11.344, 0.601, -14.015], [-9.134, 1.006, -13.199], [-10.925, 2.839, -13.14], [-4.778, 4.912, -13.075], [-7.076, 2.961, -13.083], [-2.744, 3.214, -12.787], [-4.98, 0.776, -12.682], [-1.179, 0.657, -12.646], [-9.094, 5.103, -12.226], [-12.308, 5.131, -12.159], [-4.163, 3.864, -11.763], [-7.814, 3.902, -11.738], [-1.417, 3.906, -11.707], [-10.711, 4.008, -11.703], [-4.624, 0.269, -10.943], [-1.448, 0.306, -10.886], [-9.14, 6.066, -10.707], [-12.169, 6.081, -10.661], [-4.55, 3.296, -10.061], [-6.092, 2.312, -10.055], [-7.629, 3.283, -10.004], [-1.488, 3.284, -9.961], [-10.61, 3.273, -9.942], [-9.123, 2.236, -9.935], [-3.024, 2.304, -9.9], [-12.118, 2.292, -9.867], [-3.037, 0.416, -9.694], [-6.085, 0.402, -9.585], [-12.161, 0.399, -9.528], [-9.122, 0.353, -9.522], [-4.584, 4.734, -8.934], [-7.573, 4.679, -8.833], [-1.556, 4.681, -8.79], [-10.623, 4.654, -8.756], [-4.572, 0.62, -8.218], [-1.527, 0.608, -8.177], [-7.581, 0.616, -8.158], [-10.629, 0.6, -8.12], [-6.078, 4.876, -7.428], [-3.039, 4.875, -7.396], [-9.109, 4.869, -7.372], [-12.156, 4.866, -7.353], [-6.07, 2.935, -7.23], [-9.111, 2.934, -7.176], [-3.048, 2.94, -7.18], [-12.16, 2.936, -7.148], [-4.561, 1.929, -6.837], [-1.532, 1.931, -6.818], [-7.587, 1.946, -6.815], [-10.634, 1.941, -6.798], [-1.529, 5.236, -6.256], [-10.626, 5.237, -6.252], [-7.583, 5.22, -6.272], [-4.567, 5.211, -6.291], [-10.632, 1.486, -5.043], [-7.591, 1.495, -5.056], [-4.561, 1.49, -5.068], [-1.525, 1.482, -5.056], [-1.519, 4.751, -4.484], [-10.634, 4.751, -4.484], [-7.596, 4.751, -4.484], [-4.557, 4.751, -4.484], [-12.153, 3.757, -4.196], [-9.115, 3.757, -4.196], [-6.076, 3.757, -4.196], [-3.038, 3.757, -4.196], [-12.153, 1.848, -3.866], [-9.115, 1.848, -3.866], [-6.076, 1.848, -3.866], [-3.038, 1.848, -3.866], [-1.519, 6.085, -3.178], [-10.634, 6.085, -3.178], [-7.596, 6.085, -3.178], [-4.557, 6.085, -3.178], [-10.634, 2.013, -2.462], [-7.596, 2.013, -2.462], [-4.557, 2.013, -2.462], [-1.519, 2.013, -2.462], [-10.634, 0.123, -1.775], [-7.596, 0.123, -1.775], [-4.557, 0.123, -1.775], [-1.519, 0.123, -1.775], [-12.153, 4.341, -1.445], [-9.115, 4.341, -1.445], [-6.076, 4.341, -1.445], [-3.038, 4.341, -1.445], [-10.634, 3.348, -1.156], [-7.596, 3.348, -1.156], [-4.557, 3.348, -1.156], [-1.519, 3.348, -1.156], [-12.153, 0.476, -0.616], [-9.115, 0.476, -0.616], [-6.076, 0.476, -0.616], [-3.038, 0.476, -0.616], [-10.634, 2.88, 0.616], [-7.596, 2.88, 0.616], [-4.557, 2.88, 0.616], [-1.519, 2.88, 0.616], [-12.153, 0.008, 1.156], [-9.115, 0.008, 1.156], [-6.076, 0.008, 1.156], [-3.038, 0.008, 1.156], [-12.153, 5.143, 1.445], [-9.115, 5.143, 1.445], [-6.076, 5.143, 1.445], [-3.038, 5.143, 1.445], [-12.153, 3.233, 1.775], [-9.115, 3.233, 1.775], [-6.076, 3.233, 1.775], [-3.038, 3.233, 1.775], [-12.153, 1.343, 2.462], [-9.115, 1.343, 2.462], [-6.076, 1.343, 2.462], [-3.038, 1.343, 2.462], [-10.634, 3.399, 3.178], [-7.596, 3.399, 3.178], [-4.557, 3.399, 3.178], [-1.519, 3.399, 3.178], [-10.634, 1.509, 3.866], [-7.596, 1.509, 3.866], [-4.557, 1.509, 3.866], [-1.519, 1.509, 3.866], [-12.153, 5.727, 4.196], [-9.115, 5.727, 4.196], [-6.076, 5.727, 4.196], [-3.038, 5.727, 4.196], [-10.634, 4.734, 4.484], [-7.596, 4.734, 4.484], [-4.557, 4.734, 4.484], [-1.519, 4.734, 4.484], [-12.155, 1.871, 5.043], [-9.109, 1.874, 5.056], [-6.074, 1.866, 5.069], [-3.043, 1.862, 5.057], [-10.624, 4.249, 6.256], [-7.586, 4.274, 6.292], [-4.571, 4.265, 6.273], [-1.528, 4.247, 6.252], [-12.152, 1.416, 6.798], [-3.046, 1.411, 6.816], [-9.101, 1.426, 6.819], [-6.072, 1.428, 6.838], [-10.625, 0.42, 7.145], [-7.585, 0.416, 7.181], [-1.522, 0.423, 7.175], [-4.563, 0.422, 7.23], [-12.15, 4.618, 7.352], [-3.045, 4.616, 7.372], [-9.114, 4.61, 7.396], [-6.076, 4.609, 7.43], [-12.157, 2.758, 8.118], [-3.054, 2.742, 8.157], [-9.104, 2.75, 8.177], [-6.062, 2.738, 8.219], [-1.53, 4.831, 8.755], [-10.596, 4.804, 8.789], [-4.58, 4.807, 8.832], [-7.568, 4.751, 8.934], [-1.514, 3.005, 9.522], [-10.626, 2.958, 9.528], [-4.55, 2.956, 9.587], [-7.596, 2.94, 9.696], [-10.667, 1.064, 9.861], [-7.607, 1.05, 9.906], [-1.509, 1.122, 9.935], [-0.022, 0.086, 9.939], [-9.144, 0.072, 9.961], [-3.003, 0.075, 10.003], [-4.54, 1.045, 10.058], [-6.081, 0.058, 10.064], [-12.138, 3.401, 10.659], [-3.015, 3.421, 10.707], [-9.187, 3.046, 10.886], [-6.008, 3.086, 10.945], [-1.437, 5.478, 11.697], [-10.737, 5.575, 11.705], [-4.334, 5.587, 11.738], [-7.992, 5.611, 11.762], [-12.003, 4.353, 12.154], [-3.056, 4.385, 12.226], [-9.454, 2.697, 12.644], [-5.652, 2.583, 12.681], [-7.891, 0.14, 12.781], [-3.555, 0.398, 13.08], [-7.374, 4.572, 13.077], [-11.857, 0.515, 13.136], [-1.499, 2.347, 13.199], [-11.442, 2.75, 14.014], [-3.643, 2.62, 14.057], [-7.592, 2.352, 14.088], [-9.778, 0.619, 14.352], [-5.628, 0.512, 14.358], [-1.33, 4.505, 14.399], [-5.415, 4.543, 14.409], [-9.383, 4.5, 14.442], [-1.648, 0.374, 14.566], [-11.444, 4.598, 15.716], [-7.72, 0.457, 15.73], [-5.554, 2.496, 15.737], [-3.373, 4.475, 15.788], [-9.592, 2.515, 15.753], [-11.747, 0.489, 15.82], [-7.396, 4.548, 15.806], [-3.69, 0.458, 15.831], [-1.482, 2.494, 15.83], [-1.322, 4.53, 17.216], [-11.595, 2.54, 17.214], [-9.73, 0.507, 17.203], [-5.397, 4.496, 17.224], [-3.532, 2.475, 17.234], [-1.651, 0.452, 17.231], [-9.43, 4.542, 17.192], [-7.565, 2.496, 17.174], [-5.704, 0.476, 17.218], [-11.769, 0.476, 18.622], [-11.44, 4.581, 18.607], [-9.568, 2.524, 18.62], [-3.688, 0.424, 18.646], [-3.359, 4.529, 18.631], [-1.488, 2.503, 18.626], [-7.719, 0.465, 18.618], [-7.409, 4.541, 18.633], [-5.56, 2.482, 18.63], [-1.324, 4.551, 20.022], [-11.596, 2.529, 20.019], [-9.731, 0.51, 20.027], [-5.398, 4.497, 20.047], [-3.533, 2.464, 20.037], [-1.652, 0.476, 20.034], [-9.424, 4.53, 20.032], [-7.562, 2.509, 20.077], [-5.699, 0.464, 20.06]]}, "structure_relaxed_in_r2scan": {"lattice_angstrom": [[-1.519, 6.128, 0.0], [-12.153, 0.0, 0.0], [-4.506, 1.583, 37.224]], "species": ["Al", "Al", "Al", "Al", "Al", "Al", "Al", "Al", "Al", "Ni", "Ni", "Ni", "Ni", "Ni", "Ni", "Ni", "Ni", "Ni", "Ga", "Al", "Al", "Al", "Al", "Al", "Al", "Al", "Al", "O", "O", "O", "O", "O", "O", "O", "O", "Ga", "O", "Ga", "Ga", "Ga", "O", "O", "O", "Ga", "Ga", "Ga", "Ga", "O", "O", "O", "O", "O", "O", "O", "O", "Ga", "Ga", "Ga", "Ga", "O", "O", "O", "O", "Ga", "Ga", "Ga", "Ga", "O", "O", "O", "O", "O", "O", "O", "O", "Ga", "Ga", "Ga", "Ga", "O", "O", "O", "O", "Ga", "Ga", "Ga", "Ga", "O", "O", "O", "O", "O", "O", "O", "O", "Ga", "Ga", "Ga", "Ga", "O", "O", "O", "O", "Ga", "Ga", "Ga", "Ga", "O", "O", "O", "O", "O", "O", "O", "O", "Ga", "Ga", "Ga", "Ga", "O", "O", "O", "O", "Ga", "Ga", "Ga", "Ga", "O", "O", "O", "O", "O", "O", "O", "O", "Ga", "Ga", "Ga", "Ga", "O", "O", "O", "O", "Ga", "Ga", "Ga", "Ga", "O", "O", "O", "O", "O", "O", "O", "O", "Ga", "Ga", "Ga", "Ga", "O", "O", "O", "O", "Ga", "Ga", "Ga", "Ga", "O", "O", "O", "O", "O", "O", "O", "O", "Ga", "Ga", "Ga", "Ga", "O", "O", "O", "Ga", "Ga", "Ga", "O", "Ga", "O", "O", "O", "O", "O", "O", "O", "O", "Al", "Al", "Al", "Al", "Al", "Al", "Al", "Al", "Ga", "Ni", "Ni", "Ni", "Ni", "Ni", "Ni", "Ni", "Ni", "Ni", "Al", "Al", "Al", "Al", "Al", "Al", "Al", "Al", "Al", "Ni", "Ni", "Ni", "Ni", "Ni", "Ni", "Ni", "Ni", "Ni", "Al", "Al", "Al", "Al", "Al", "Al", "Al", "Al", "Al", "Ni", "Ni", "Ni", "Ni", "Ni", "Ni", "Ni", "Ni", "Ni"], "cartesian_positions_angstrom": [[-9.115, 0.937, -15.823], [-6.95, 2.928, -15.833], [-4.753, 4.959, -15.795], [-11.013, 2.941, -15.822], [-1.036, 0.88, -15.733], [-8.77, 5.079, -15.8], [-5.108, 0.875, -15.721], [-2.905, 2.934, -15.712], [-12.858, 4.935, -15.716], [-8.971, 3.116, -14.54], [-2.76, 5.014, -14.431], [-6.746, 4.94, -14.399], [-10.834, 5.031, -14.387], [-5.0, 2.855, -14.37], [-0.824, 2.816, -14.372], [-3.052, 1.022, -14.077], [-6.975, 0.681, -13.987], [-11.366, 0.613, -13.989], [-9.136, 1.062, -13.232], [-10.903, 2.868, -13.162], [-4.774, 4.903, -13.102], [-7.088, 2.936, -13.09], [-2.736, 3.234, -12.828], [-4.974, 0.773, -12.689], [-1.193, 0.661, -12.662], [-9.064, 5.095, -12.279], [-12.319, 5.149, -12.204], [-4.148, 3.903, -11.746], [-7.784, 3.892, -11.71], [-1.419, 3.906, -11.696], [-10.716, 4.004, -11.689], [-4.628, 0.283, -10.902], [-1.445, 0.331, -10.862], [-9.133, 6.015, -10.677], [-12.178, 6.049, -10.637], [-4.551, 3.297, -10.082], [-6.093, 2.317, -9.964], [-7.632, 3.279, -10.003], [-1.491, 3.274, -9.982], [-10.612, 3.275, -9.975], [-9.126, 2.232, -9.86], [-3.032, 2.312, -9.816], [-12.116, 2.297, -9.782], [-3.045, 0.413, -9.736], [-6.089, 0.392, -9.601], [-12.161, 0.393, -9.541], [-9.12, 0.331, -9.556], [-4.58, 4.732, -8.908], [-7.576, 4.663, -8.793], [-1.554, 4.663, -8.767], [-10.624, 4.635, -8.731], [-4.585, 0.607, -8.176], [-1.515, 0.598, -8.141], [-7.585, 0.605, -8.13], [-10.629, 0.585, -8.094], [-6.077, 4.883, -7.437], [-3.042, 4.877, -7.412], [-9.109, 4.872, -7.383], [-12.157, 4.864, -7.369], [-6.07, 2.945, -7.148], [-9.111, 2.94, -7.1], [-3.049, 2.946, -7.104], [-12.16, 2.941, -7.07], [-4.561, 1.924, -6.839], [-1.53, 1.928, -6.822], [-7.588, 1.939, -6.818], [-10.634, 1.933, -6.805], [-1.528, 5.231, -6.24], [-10.627, 5.238, -6.235], [-7.586, 5.223, -6.25], [-4.565, 5.211, -6.271], [-10.632, 1.495, -5.022], [-7.591, 1.503, -5.032], [-4.56, 1.499, -5.042], [-1.525, 1.492, -5.032], [-1.519, 4.751, -4.484], [-10.634, 4.751, -4.484], [-7.596, 4.751, -4.484], [-4.557, 4.751, -4.484], [-12.153, 3.757, -4.196], [-9.115, 3.757, -4.196], [-6.076, 3.757, -4.196], [-3.038, 3.757, -4.196], [-12.153, 1.848, -3.866], [-9.115, 1.848, -3.866], [-6.076, 1.848, -3.866], [-3.038, 1.848, -3.866], [-1.519, 6.085, -3.178], [-10.634, 6.085, -3.178], [-7.596, 6.085, -3.178], [-4.557, 6.085, -3.178], [-10.634, 2.013, -2.462], [-7.596, 2.013, -2.462], [-4.557, 2.013, -2.462], [-1.519, 2.013, -2.462], [-10.634, 0.123, -1.775], [-7.596, 0.123, -1.775], [-4.557, 0.123, -1.775], [-1.519, 0.123, -1.775], [-12.153, 4.341, -1.445], [-9.115, 4.341, -1.445], [-6.076, 4.341, -1.445], [-3.038, 4.341, -1.445], [-10.634, 3.348, -1.156], [-7.596, 3.348, -1.156], [-4.557, 3.348, -1.156], [-1.519, 3.348, -1.156], [-12.153, 0.476, -0.616], [-9.115, 0.476, -0.616], [-6.076, 0.476, -0.616], [-3.038, 0.476, -0.616], [-10.634, 2.88, 0.616], [-7.596, 2.88, 0.616], [-4.557, 2.88, 0.616], [-1.519, 2.88, 0.616], [-12.153, 0.008, 1.156], [-9.115, 0.008, 1.156], [-6.076, 0.008, 1.156], [-3.038, 0.008, 1.156], [-12.153, 5.143, 1.445], [-9.115, 5.143, 1.445], [-6.076, 5.143, 1.445], [-3.038, 5.143, 1.445], [-12.153, 3.233, 1.775], [-9.115, 3.233, 1.775], [-6.076, 3.233, 1.775], [-3.038, 3.233, 1.775], [-12.153, 1.343, 2.462], [-9.115, 1.343, 2.462], [-6.076, 1.343, 2.462], [-3.038, 1.343, 2.462], [-10.634, 3.399, 3.178], [-7.596, 3.399, 3.178], [-4.557, 3.399, 3.178], [-1.519, 3.399, 3.178], [-10.634, 1.509, 3.866], [-7.596, 1.509, 3.866], [-4.557, 1.509, 3.866], [-1.519, 1.509, 3.866], [-12.153, 5.727, 4.196], [-9.115, 5.727, 4.196], [-6.076, 5.727, 4.196], [-3.038, 5.727, 4.196], [-10.634, 4.734, 4.484], [-7.596, 4.734, 4.484], [-4.557, 4.734, 4.484], [-1.519, 4.734, 4.484], [-12.154, 1.862, 5.022], [-9.109, 1.865, 5.032], [-6.074, 1.858, 5.042], [-3.043, 1.854, 5.032], [-10.624, 4.255, 6.241], [-7.588, 4.275, 6.272], [-4.567, 4.264, 6.251], [-1.525, 4.248, 6.235], [-12.153, 1.426, 6.806], [-3.046, 1.419, 6.819], [-9.103, 1.431, 6.822], [-6.072, 1.434, 6.84], [-10.627, 0.417, 7.07], [-7.585, 0.412, 7.104], [-1.522, 0.419, 7.1], [-4.563, 0.414, 7.149], [-12.149, 4.622, 7.37], [-3.044, 4.615, 7.384], [-9.111, 4.609, 7.412], [-6.076, 4.604, 7.438], [-12.157, 2.774, 8.095], [-3.048, 2.754, 8.13], [-9.118, 2.761, 8.142], [-6.048, 2.752, 8.176], [-1.528, 4.853, 8.732], [-10.598, 4.824, 8.768], [-4.576, 4.824, 8.793], [-7.572, 4.756, 8.909], [-1.512, 3.028, 9.556], [-10.624, 2.967, 9.542], [-4.543, 2.968, 9.601], [-7.588, 2.948, 9.738], [-10.67, 1.063, 9.783], [-7.601, 1.049, 9.817], [-1.506, 1.128, 9.859], [-0.02, 0.085, 9.975], [-9.141, 0.085, 9.982], [-3.0, 0.08, 10.003], [-4.539, 1.043, 9.964], [-6.082, 0.063, 10.083], [-12.127, 3.44, 10.638], [-3.018, 3.474, 10.677], [-9.187, 3.031, 10.864], [-6.003, 3.079, 10.903], [-1.435, 5.486, 11.691], [-10.732, 5.583, 11.697], [-4.366, 5.6, 11.712], [-8.003, 5.588, 11.748], [-11.986, 4.341, 12.204], [-3.086, 4.395, 12.279], [-9.438, 2.705, 12.664], [-5.657, 2.592, 12.691], [-7.897, 0.131, 12.828], [-3.541, 0.43, 13.091], [-7.376, 4.592, 13.105], [-11.88, 0.499, 13.163], [-1.495, 2.305, 13.235], [-11.419, 2.754, 13.994], [-3.656, 2.686, 13.99], [-7.579, 2.345, 14.078], [-9.806, 0.556, 14.373], [-5.629, 0.515, 14.371], [-1.316, 4.467, 14.39], [-5.404, 4.557, 14.402], [-9.389, 4.484, 14.435], [-1.658, 0.255, 14.543], [-11.444, 4.565, 15.718], [-7.725, 0.438, 15.714], [-5.523, 2.496, 15.724], [-3.379, 4.42, 15.802], [-9.593, 2.491, 15.736], [-11.769, 0.432, 15.824], [-7.395, 4.542, 15.798], [-3.679, 0.445, 15.835], [-1.515, 2.436, 15.826], [-1.329, 4.489, 17.205], [-11.602, 2.51, 17.172], [-9.726, 0.489, 17.174], [-5.409, 4.469, 17.223], [-3.547, 2.446, 17.256], [-1.655, 0.417, 17.228], [-9.43, 4.519, 17.168], [-7.557, 2.477, 17.107], [-5.701, 0.47, 17.2], [-11.768, 0.453, 18.603], [-11.439, 4.557, 18.58], [-9.553, 2.5, 18.591], [-3.697, 0.402, 18.646], [-3.368, 4.506, 18.624], [-1.491, 2.479, 18.613], [-7.714, 0.451, 18.6], [-7.421, 4.507, 18.627], [-5.583, 2.459, 18.636], [-1.327, 4.541, 19.998], [-11.589, 2.512, 19.972], [-9.726, 0.489, 20.004], [-5.41, 4.468, 20.053], [-3.534, 2.449, 20.054], [-1.653, 0.469, 20.022], [-9.434, 4.488, 20.026], [-7.578, 2.481, 20.121], [-5.706, 0.438, 20.059]]}}, {"contact_face": "(100)", "contact_strains_percent": [4.0, -6.4], "area_angstrom2": 55.9, "formula": "Al34Ga48Ni28O81", "electron_barrier_eV": -0.01, "hole_barrier_eV": 4.19, "interface_energy_J_per_m2": -1.72, "rough_electron_barriers_at_the_semiconductors_upper_and_lower_faces_from_the_field_in_its_middle_eV": [0.1, -0.12], "k_mesh": [4, 4, 1], "largest_force_eV_per_angstrom": 0.079, "relaxation_settled": true, "thickest_mixed_layer_angstrom": 0.5, "contact_atoms": 62, "contact_atoms_over_3.6_angstrom_from_the_semiconductors": 35, "structure_from_the_learned_potential": {"lattice_angstrom": [[-1.519, 6.128, 0.0], [-9.115, 0.0, 0.0], [-0.444, 2.115, 37.639]], "species": ["Al", "Al", "Al", "Al", "Al", "Al", "Al", "Ni", "Ni", "Ni", "Ni", "Ni", "Ni", "Ni", "Al", "Al", "Al", "Al", "Al", "O", "Al", "Al", "O", "O", "O", "O", "O", "O", "Ga", "O", "Ga", "O", "Ga", "O", "Ga", "Ga", "Ga", "O", "O", "O", "O", "O", "O", "Ga", "Ga", "Ga", "O", "O", "O", "Ga", "Ga", "Ga", "O", "O", "O", "O", "O", "O", "Ga", "Ga", "Ga", "O", "O", "O", "Ga", "Ga", "Ga", "O", "O", "O", "O", "O", "O", "Ga", "Ga", "Ga", "O", "O", "O", "Ga", "Ga", "Ga", "O", "O", "O", "O", "O", "O", "Ga", "Ga", "Ga", "O", "O", "O", "Ga", "Ga", "Ga", "O", "O", "O", "O", "O", "O", "Ga", "Ga", "Ga", "O", "O", "O", "Ga", "Ga", "Ga", "O", "O", "O", "O", "O", "O", "Ga", "Ga", "Ga", "O", "O", "O", "Ga", "Ga", "Ga", "O", "O", "O", "O", "O", "O", "Ga", "Ga", "Ga", "O", "O", "O", "Ga", "Ga", "Ga", "O", "O", "O", "O", "O", "O", "Al", "Al", "Al", "O", "O", "Al", "Al", "Al", "Ni", "Ni", "Ni", "Ni", "Ni", "Ni", "Ni", "Al", "Al", "Al", "Al", "Al", "Al", "Al", "Ni", "Ni", "Ni", "Ni", "Ni", "Ni", "Ni", "Al", "Al", "Al", "Al", "Al", "Al", "Al", "Ni", "Ni", "Ni", "Ni", "Ni", "Ni", "Ni"], "cartesian_positions_angstrom": [[-9.797, 5.71, -15.938], [-2.066, 0.422, -15.924], [-1.415, 3.079, -15.927], [-4.162, 3.901, -15.885], [-7.596, 2.182, -15.889], [-6.915, 4.792, -15.811], [-4.822, 1.26, -15.812], [-9.416, 1.326, -14.663], [-8.776, 4.014, -14.595], [-2.424, 4.906, -14.49], [-5.86, 2.991, -14.367], [-5.164, 5.607, -14.256], [-3.064, 1.991, -14.227], [-6.652, 0.399, -14.218], [-1.322, 3.085, -13.17], [-3.955, 3.806, -13.134], [-7.747, 2.327, -13.059], [-4.86, 1.161, -12.858], [-1.609, 0.358, -12.638], [-9.385, 1.659, -12.549], [-9.022, 5.191, -12.253], [-6.148, 4.812, -12.226], [-7.625, 3.862, -11.723], [-1.258, 4.087, -11.688], [-4.72, 4.009, -11.534], [-4.742, 0.2, -11.145], [-1.604, 0.111, -10.832], [-7.595, 0.071, -10.766], [-1.503, 3.309, -10.044], [-3.024, 2.287, -10.029], [-7.621, 3.219, -9.925], [-6.084, 2.258, -9.908], [-4.553, 3.246, -9.889], [-9.14, 2.26, -9.816], [-9.151, 0.357, -9.634], [-6.116, 0.388, -9.575], [-2.99, 0.418, -9.545], [-7.553, 4.689, -8.854], [-1.555, 4.685, -8.833], [-4.59, 4.707, -8.807], [-4.541, 0.63, -8.262], [-1.53, 0.61, -8.163], [-7.59, 0.591, -8.148], [-6.074, 4.857, -7.394], [-3.04, 4.876, -7.382], [-9.121, 4.885, -7.379], [-3.051, 2.93, -7.23], [-6.077, 2.92, -7.2], [-9.103, 2.958, -7.167], [-4.558, 1.923, -6.828], [-1.515, 1.958, -6.824], [-7.599, 1.926, -6.809], [-1.528, 5.222, -6.268], [-7.582, 5.231, -6.279], [-4.565, 5.231, -6.271], [-7.596, 1.479, -5.054], [-4.557, 1.481, -5.072], [-1.522, 1.497, -5.069], [-1.519, 4.751, -4.484], [-7.596, 4.751, -4.484], [-4.557, 4.751, -4.484], [-9.115, 3.757, -4.196], [-6.076, 3.757, -4.196], [-3.038, 3.757, -4.196], [-9.115, 1.848, -3.866], [-6.076, 1.848, -3.866], [-3.038, 1.848, -3.866], [-1.519, 6.085, -3.178], [-7.596, 6.085, -3.178], [-4.557, 6.085, -3.178], [-7.596, 2.013, -2.462], [-4.557, 2.013, -2.462], [-1.519, 2.013, -2.462], [-7.596, 0.123, -1.775], [-4.557, 0.123, -1.775], [-1.519, 0.123, -1.775], [-9.115, 4.341, -1.445], [-6.076, 4.341, -1.445], [-3.038, 4.341, -1.445], [-7.596, 3.348, -1.156], [-4.557, 3.348, -1.156], [-1.519, 3.348, -1.156], [-9.115, 0.476, -0.616], [-6.076, 0.476, -0.616], [-3.038, 0.476, -0.616], [-7.596, 2.88, 0.616], [-4.557, 2.88, 0.616], [-1.519, 2.88, 0.616], [-9.115, 0.008, 1.156], [-6.076, 0.008, 1.156], [-3.038, 0.008, 1.156], [-9.115, 5.143, 1.445], [-6.076, 5.143, 1.445], [-3.038, 5.143, 1.445], [-9.115, 3.233, 1.775], [-6.076, 3.233, 1.775], [-3.038, 3.233, 1.775], [-9.115, 1.343, 2.462], [-6.076, 1.343, 2.462], [-3.038, 1.343, 2.462], [-7.596, 3.399, 3.178], [-4.557, 3.399, 3.178], [-1.519, 3.399, 3.178], [-7.596, 1.509, 3.866], [-4.557, 1.509, 3.866], [-1.519, 1.509, 3.866], [-9.115, 5.727, 4.196], [-6.076, 5.727, 4.196], [-3.038, 5.727, 4.196], [-7.596, 4.734, 4.484], [-4.557, 4.734, 4.484], [-1.519, 4.734, 4.484], [-9.116, 1.876, 5.053], [-6.075, 1.873, 5.045], [-3.038, 1.864, 5.058], [-7.601, 4.256, 6.267], [-4.549, 4.257, 6.262], [-1.521, 4.258, 6.271], [-6.072, 1.421, 6.804], [-9.116, 1.422, 6.815], [-3.036, 1.412, 6.824], [-7.596, 0.42, 7.152], [-4.559, 0.409, 7.163], [-1.512, 0.416, 7.173], [-9.119, 4.624, 7.385], [-6.069, 4.605, 7.38], [-3.04, 4.61, 7.399], [-6.076, 2.754, 8.13], [-3.029, 2.741, 8.17], [-9.124, 2.748, 8.179], [-7.609, 4.811, 8.82], [-4.539, 4.779, 8.824], [-1.514, 4.787, 8.838], [-7.607, 2.972, 9.533], [-1.518, 2.942, 9.589], [-4.528, 2.958, 9.595], [-7.6, 1.091, 9.843], [-4.54, 1.056, 9.891], [-1.529, 1.025, 9.927], [-6.08, 0.11, 9.961], [-9.111, 0.058, 9.997], [-4.563, 6.143, 10.05], [-6.112, 3.216, 10.727], [-2.974, 3.212, 10.838], [-9.126, 3.333, 10.859], [-4.781, 5.266, 11.67], [-7.579, 5.532, 11.763], [-10.318, 5.85, 11.794], [-6.192, 4.209, 12.188], [-9.163, 4.516, 12.258], [-2.869, 2.805, 12.575], [-4.187, 1.486, 12.721], [-1.658, 1.355, 12.733], [-8.941, 1.246, 12.82], [-5.876, 0.843, 13.068], [-2.949, 0.047, 13.136], [-7.3, 2.636, 14.012], [-9.856, 3.487, 14.409], [-9.177, 6.075, 14.529], [-3.503, 4.242, 14.557], [-6.34, 5.129, 14.55], [-1.331, 0.812, 14.723], [-4.15, 1.652, 14.728], [-5.36, 3.39, 15.849], [-8.123, 4.283, 15.876], [-8.666, 1.709, 15.908], [-1.776, 5.164, 15.928], [-5.963, 0.774, 15.93], [-2.396, 2.578, 15.976], [-4.608, 5.989, 15.969], [-4.215, 1.675, 17.33], [-7.015, 2.537, 17.426], [-9.787, 3.424, 17.424], [-3.538, 4.287, 17.401], [-6.377, 5.128, 17.378], [-9.171, 6.046, 17.423], [-1.325, 0.795, 17.391], [-4.634, 6.05, 18.811], [-5.896, 0.77, 18.839], [-8.734, 1.668, 18.873], [-2.46, 2.542, 18.832], [-5.268, 3.406, 18.827], [-8.075, 4.284, 18.879], [-1.8, 5.17, 18.855], [-4.204, 1.655, 20.292], [-6.936, 2.514, 20.318], [-9.845, 3.438, 20.315], [-3.576, 4.294, 20.275], [-6.314, 5.14, 20.311], [-9.139, 6.051, 20.3], [-1.402, 0.8, 20.282]]}, "structure_relaxed_in_r2scan": {"lattice_angstrom": [[-1.519, 6.128, 0.0], [-9.115, 0.0, 0.0], [-0.372, 2.014, 37.79]], "species": ["Al", "Al", "Al", "Al", "Al", "Al", "Al", "Ni", "Ni", "Ni", "Ni", "Ni", "Ni", "Ni", "Al", "Al", "Al", "Al", "Al", "O", "Al", "Al", "O", "O", "O", "O", "O", "O", "Ga", "O", "Ga", "O", "Ga", "O", "Ga", "Ga", "Ga", "O", "O", "O", "O", "O", "O", "Ga", "Ga", "Ga", "O", "O", "O", "Ga", "Ga", "Ga", "O", "O", "O", "O", "O", "O", "Ga", "Ga", "Ga", "O", "O", "O", "Ga", "Ga", "Ga", "O", "O", "O", "O", "O", "O", "Ga", "Ga", "Ga", "O", "O", "O", "Ga", "Ga", "Ga", "O", "O", "O", "O", "O", "O", "Ga", "Ga", "Ga", "O", "O", "O", "Ga", "Ga", "Ga", "O", "O", "O", "O", "O", "O", "Ga", "Ga", "Ga", "O", "O", "O", "Ga", "Ga", "Ga", "O", "O", "O", "O", "O", "O", "Ga", "Ga", "Ga", "O", "O", "O", "Ga", "Ga", "Ga", "O", "O", "O", "O", "O", "O", "Ga", "Ga", "Ga", "O", "O", "O", "Ga", "Ga", "Ga", "O", "O", "O", "O", "O", "O", "Al", "Al", "Al", "O", "O", "Al", "Al", "Al", "Ni", "Ni", "Ni", "Ni", "Ni", "Ni", "Ni", "Al", "Al", "Al", "Al", "Al", "Al", "Al", "Ni", "Ni", "Ni", "Ni", "Ni", "Ni", "Ni", "Al", "Al", "Al", "Al", "Al", "Al", "Al", "Ni", "Ni", "Ni", "Ni", "Ni", "Ni", "Ni"], "cartesian_positions_angstrom": [[-9.929, 5.794, -16.11], [-2.135, 0.475, -16.079], [-1.482, 3.149, -16.048], [-4.196, 3.987, -15.977], [-7.706, 2.293, -16.007], [-6.916, 4.914, -15.813], [-4.833, 1.351, -16.016], [-9.519, 1.389, -14.79], [-8.879, 4.137, -14.684], [-2.434, 4.969, -14.541], [-5.917, 3.045, -14.556], [-4.985, 5.655, -14.199], [-3.005, 2.029, -14.382], [-6.974, 0.498, -14.357], [-1.34, 3.156, -13.214], [-4.011, 3.742, -13.219], [-7.824, 2.499, -13.184], [-4.993, 1.134, -13.394], [-1.531, 0.376, -12.661], [-9.393, 1.751, -12.544], [-8.975, 5.254, -12.288], [-6.019, 5.01, -12.1], [-7.539, 3.946, -11.77], [-1.214, 4.123, -11.702], [-4.669, 3.954, -11.575], [-4.578, -0.014, -10.674], [-1.552, 0.128, -10.835], [-7.54, 0.057, -10.731], [-1.461, 3.305, -10.081], [-2.974, 2.282, -9.944], [-7.572, 3.253, -9.996], [-6.058, 2.261, -9.843], [-4.514, 3.227, -9.929], [-9.084, 2.281, -9.794], [-9.123, 0.365, -9.661], [-6.08, 0.373, -9.514], [-3.011, 0.368, -9.591], [-7.586, 4.635, -8.777], [-1.527, 4.672, -8.827], [-4.539, 4.653, -8.767], [-4.542, 0.6, -8.122], [-1.521, 0.588, -8.159], [-7.576, 0.582, -8.115], [-6.065, 4.858, -7.384], [-3.031, 4.861, -7.407], [-9.116, 4.856, -7.398], [-3.036, 2.924, -7.134], [-6.071, 2.929, -7.101], [-9.115, 2.934, -7.09], [-4.552, 1.924, -6.8], [-1.517, 1.916, -6.831], [-7.595, 1.922, -6.811], [-1.521, 5.214, -6.258], [-7.59, 5.218, -6.25], [-4.547, 5.224, -6.246], [-7.595, 1.489, -5.028], [-4.556, 1.489, -5.024], [-1.521, 1.493, -5.039], [-1.519, 4.751, -4.484], [-7.596, 4.751, -4.484], [-4.557, 4.751, -4.484], [-9.115, 3.757, -4.196], [-6.076, 3.757, -4.196], [-3.038, 3.757, -4.196], [-9.115, 1.848, -3.866], [-6.076, 1.848, -3.866], [-3.038, 1.848, -3.866], [-1.519, 6.085, -3.178], [-7.596, 6.085, -3.178], [-4.557, 6.085, -3.178], [-7.596, 2.013, -2.462], [-4.557, 2.013, -2.462], [-1.519, 2.013, -2.462], [-7.596, 0.123, -1.775], [-4.557, 0.123, -1.775], [-1.519, 0.123, -1.775], [-9.115, 4.341, -1.445], [-6.076, 4.341, -1.445], [-3.038, 4.341, -1.445], [-7.596, 3.348, -1.156], [-4.557, 3.348, -1.156], [-1.519, 3.348, -1.156], [-9.115, 0.476, -0.616], [-6.076, 0.476, -0.616], [-3.038, 0.476, -0.616], [-7.596, 2.88, 0.616], [-4.557, 2.88, 0.616], [-1.519, 2.88, 0.616], [-9.115, 0.008, 1.156], [-6.076, 0.008, 1.156], [-3.038, 0.008, 1.156], [-9.115, 5.143, 1.445], [-6.076, 5.143, 1.445], [-3.038, 5.143, 1.445], [-9.115, 3.233, 1.775], [-6.076, 3.233, 1.775], [-3.038, 3.233, 1.775], [-9.115, 1.343, 2.462], [-6.076, 1.343, 2.462], [-3.038, 1.343, 2.462], [-7.596, 3.399, 3.178], [-4.557, 3.399, 3.178], [-1.519, 3.399, 3.178], [-7.596, 1.509, 3.866], [-4.557, 1.509, 3.866], [-1.519, 1.509, 3.866], [-9.115, 5.727, 4.196], [-6.076, 5.727, 4.196], [-3.038, 5.727, 4.196], [-7.596, 4.734, 4.484], [-4.557, 4.734, 4.484], [-1.519, 4.734, 4.484], [-9.116, 1.866, 5.03], [-6.076, 1.861, 5.024], [-3.038, 1.859, 5.035], [-7.603, 4.259, 6.25], [-4.551, 4.262, 6.25], [-1.523, 4.259, 6.254], [-6.076, 1.421, 6.807], [-9.118, 1.424, 6.812], [-3.041, 1.419, 6.823], [-7.6, 0.416, 7.088], [-4.558, 0.407, 7.099], [-1.518, 0.416, 7.104], [-9.121, 4.625, 7.394], [-6.072, 4.608, 7.396], [-3.042, 4.617, 7.411], [-6.082, 2.76, 8.101], [-3.031, 2.748, 8.147], [-9.127, 2.754, 8.142], [-7.607, 4.832, 8.787], [-4.538, 4.794, 8.807], [-1.532, 4.804, 8.803], [-7.617, 2.977, 9.538], [-1.518, 2.945, 9.588], [-4.53, 2.96, 9.609], [-7.604, 1.084, 9.797], [-4.554, 1.047, 9.84], [-1.529, 1.014, 9.867], [-6.09, 0.094, 10.004], [-9.11, 0.049, 10.022], [-4.571, 6.147, 10.077], [-6.111, 3.258, 10.675], [-2.982, 3.188, 10.81], [-9.131, 3.4, 10.756], [-4.793, 5.254, 11.674], [-7.585, 5.523, 11.771], [-10.314, 5.801, 11.787], [-6.206, 4.171, 12.215], [-9.152, 4.454, 12.281], [-2.856, 2.782, 12.584], [-4.182, 1.484, 12.705], [-1.662, 1.31, 12.673], [-8.956, 1.147, 12.894], [-5.867, 0.869, 13.119], [-2.954, 0.035, 13.15], [-7.35, 2.681, 13.911], [-9.873, 3.451, 14.386], [-9.163, 6.039, 14.547], [-3.499, 4.203, 14.564], [-6.352, 5.139, 14.556], [-1.322, 0.753, 14.756], [-4.108, 1.635, 14.761], [-5.384, 3.367, 15.835], [-8.123, 4.247, 15.87], [-8.649, 1.688, 15.901], [-1.758, 5.124, 15.946], [-5.952, 0.754, 15.946], [-2.37, 2.546, 16.004], [-4.614, 5.963, 15.989], [-4.228, 1.667, 17.355], [-7.015, 2.511, 17.439], [-9.756, 3.399, 17.452], [-3.548, 4.261, 17.378], [-6.392, 5.103, 17.39], [-9.158, 6.015, 17.43], [-1.303, 0.765, 17.401], [-4.631, 6.026, 18.816], [-5.908, 0.748, 18.86], [-8.724, 1.644, 18.896], [-2.45, 2.522, 18.832], [-5.277, 3.387, 18.849], [-8.058, 4.255, 18.924], [-1.785, 5.154, 18.863], [-4.2, 1.625, 20.25], [-6.913, 2.461, 20.38], [-9.86, 3.44, 20.309], [-3.553, 4.277, 20.249], [-6.308, 5.138, 20.363], [-9.122, 6.043, 20.361], [-1.419, 0.77, 20.294]]}}], "notes_on_the_results": {"notes": ["in cell 1 one or more of the contact's atoms have at least four O neighbours, as in their oxide, which the mixed layer's thickness can miss; the barrier is that of this reacted interface", "in cells 1 and 3 the two interfaces together hold much more O than the semiconductor's formula gives, as the search could add and remove atoms; a real contact with less O to draw on could have another barrier", "at electron barriers under 0.31 eV the Fermi level is inside r²SCAN's own conduction band, whose electrons may hold the barrier up", "a negative interface energy may mean that the two crystals gain by reacting, or may come from where a free chemical potential was put in its range. The barrier is that of the arrangements found, and another search could give a different one", "the search could add or remove atoms at the chemical potentials given, as if from a reservoir, and the interface energy includes what that gained; had the two crystals been their only source, with pure elements left over, the same cells would give 1.13 J/m², or less if those elements reacted in turn", "the valence edge is the highest level on the k-mesh, without spin–orbit coupling, so the gap and the hole barrier may be a little over this method's converged values"]}, "run_times": ["structure search with the learned potential PET-MAD, 4 runs (191 to 253 atoms): 949 to 1,385 s each on 16 vCPUs (AMD EPYC).", "r²SCAN relaxation, 3 runs (191 to 253 atoms): 291 to 526 s each on 16 vCPUs (AMD EPYC, Intel Xeon).", "r²SCAN single point (253 atoms): 1,612 s on 16 vCPUs (Intel Xeon).", "r²SCAN single point, 2 runs (191 to 249 atoms): 243 to 339 s each on 16 vCPUs (AMD EPYC, Intel Xeon)."]}